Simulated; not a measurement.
{"title": "Diffusion of Na through ordered Ti₂CN, by Ti vacancies", "series": ["Guests in ordered Ti₂CN, on the Ti site", "Na in conducting nitrides, on a metal's site"], "method": "Plane-wave PAW DFT in our DFT code, in a neutral periodic cell of the ideal crystal, of fixed size, at 0 K, with no zero-point energy or spin–orbit coupling. The learned potential PET-OMat-S 1.0 proposed starting structures, and gives none of the values. r²SCAN relaxed them with quicker settings: a 2×2×2 k-mesh, a smearing of 0.2 eV, coarser grids, larger cores for a host's late metals, and plane waves that fade out around 390 eV. r²SCAN's energies are single points at those structures, on a 6×6×6 mesh (interpolated from a coarser one) with that cutoff at 510 eV and a search for lower electronic and magnetic states, and are extrapolated from a smearing of 0.1 eV to none. PBEsol, RPBE and optB86b-vdW gave single points on the coarse mesh, with spin only where r²SCAN has moments and with those structures stretched to each one's own lattice, and take r²SCAN's correction for the mesh.", "search": "The potential found 30 forms and tried 109 paths between them. r²SCAN then made 18 relaxations, screened the saddles that could matter by single points, and made 16 climbing-image elastic bands, from bent starts. No saddle's vibrations were calculated. The search allows one vacancy, within 5.4 Å of the guest, and at most one host atom on a wrong site, so it leaves out clusters of vacancies. This is diffusion through the perfect lattice, while in a real film grain boundaries are often much faster.", "definitions": "The migration barrier is the highest saddle of the lowest path found on which the guest can travel without end, over the defect's lowest form. The pair has to travel as a whole, so the vacancy must also get round the guest, or leave it and come back. A binding energy is positive where the two attract. The activation energies are the highest saddle over the lone guest on its site, with and without the cost of making the vacancy, and hold at low temperature while few guests are paired. But where a vacancy costs less than the binding energy, most guests on these sites are paired in equilibrium, so the one with equilibrium vacancies counts from the pair, and equals the migration barrier. Clusters aren't allowed for. A guest that prefers another sort of site has to pay that difference too. A removed host atom joins its own pure element (hexagonal close-packed Ti; diamond; N₂ gas), so energies for different sites aren't for one equilibrium. A relaxation volume is by how much the defect would swell the crystal at a fixed shape (which the bulk modulus also assumes), and directions are on the conventional cell's three axes.", "known_errors": "Against measurements, the main method's activation energies with equilibrium vacancies, taken at a pure element's chemical potential or midway between the two and not at these records' narrower limits, were 51% off on average (2.25 eV, and at worst 101% too high, for Mo in MoSi₂) for 10 cases in TiC, ZrC, NbC, NiAl, MoSi₂, TiSi₂, CoSi₂ and TiN, and 9 were too high. That misses our mark for the values. The other functionals erred alike. The cell's size and the search's limits explain a part. The rest, which wasn't tested, is probably that real samples are off stoichiometry, and diffuse by clusters of defects or along boundaries. So diffusion in a real film may be many decades faster. The barrier wasn't checked apart from the other terms. In tests, a final mesh 1.6 times as dense moved 9 barriers by 0.01 eV on average (0.4% of their size, and 0.03 eV at most), and 21 vacancies' formation energies by 0.03 eV on average (1.4% of their size, and 0.13 eV at most). Cells of twice the size moved 14 barriers by 0.09 eV on average (3.0% of their size, and 0.39 eV at most), and 12 vacancies' formation energies by 0.07 eV on average (2.3% of their size, and 0.29 eV at most). VASP in our DFT code's place moved 7 barriers by 0.01 eV on average (0.3% of their size, and 0.02 eV at most), and 4 vacancies' formation energies by 0.01 eV on average (0.3% of their size, and 0.02 eV at most). The search can miss a lower path or form. Of 53 routes that a test searched again, twice as hard and with other potentials, 4 ended with a saddle or a resting form over 0.1 eV lower, and 2 with one that much higher, by up to 23% of the barrier. Binding energies are less sure in proportion. The denser mesh moved 7 of them by 0.03 eV on average (9% of their size, and 0.06 eV at most), and the larger cells moved 10 by 0.04 eV (10%, and 0.14 eV at most).", "host": {"name": "ordered Ti₂CN", "structure": "rock salt with C and N in the γ-LiFeO₂ order, as a model of the random alloy", "space_group": "I4_1/amd (141)", "r²SCAN lattice constants, Å": [4.272, 4.272, 8.582], "r²SCAN bulk modulus, GPa": 280, "supercell": "128 sites, at least 12.08 Å from their images", "formation energy, eV per atom": {"r²SCAN": -1.54, "PBEsol": -1.47, "RPBE": -1.24, "optB86b-vdW": -1.49}, "r²SCAN mean Bader charges, e": {"Ti": 1.83, "C": -1.9, "N": -1.76}}, "values": {"migration barrier, eV": {"r²SCAN": 4.12, "PBEsol": 4.3, "RPBE": 3.89, "optB86b-vdW": 4.17}, "vacancy's formation energy, eV": {"against pure Ti": {"r²SCAN": 5.65, "PBEsol": 6.03, "RPBE": 5.2, "optB86b-vdW": 5.8}}, "activation energy with equilibrium vacancies, eV": {"against pure Ti": {"r²SCAN": 9.84, "PBEsol": 10.41, "RPBE": 9.16, "optB86b-vdW": 10.05}}, "binding energy of the lowest pair, eV": {"r²SCAN": -0.07, "PBEsol": -0.08, "RPBE": -0.06, "optB86b-vdW": -0.08}, "activation energy at a fixed concentration of vacancies, eV": {"r²SCAN": 4.19, "PBEsol": 4.38, "RPBE": 3.96, "optB86b-vdW": 4.25}, "r²SCAN binding energy of a pair 5.25 Å apart, eV": -0.07, "the path's highest hop that moves the guest": {"in which": "the guest moves 2.97 Å", "its top over the lowest pair, eV": {"r²SCAN": 3.16, "PBEsol": 3.13, "RPBE": 2.86, "optB86b-vdW": 3.11}}, "directions": "That barrier is for travel in all three dimensions.", "agreement": "r²SCAN, PBEsol, RPBE and optB86b-vdW put the migration barrier from 3.89 to 4.30 eV, a spread of 10% of r²SCAN's value."}, "rates": {"about": "Each is log₁₀ of a rate in s⁻¹, as ν exp(−E/kT) with that functional's energy. ν is 6.7 THz, the frequency in a sine-shaped well of the limiting hop's r²SCAN height, length and mass. That leaves out the entropy and the number of equivalent hops, which can add two or more decades, and an error of 0.1 eV is 0.75 decades at 400 °C.", "one pair's passages over the highest saddle": {"100 °C": {"r²SCAN": -42.8, "PBEsol": -45.3, "RPBE": -39.7, "optB86b-vdW": -43.5}, "400 °C": {"r²SCAN": -18.0, "PBEsol": -19.4, "RPBE": -16.3, "optB86b-vdW": -18.4}, "800 °C": {"r²SCAN": -6.5, "PBEsol": -7.4, "RPBE": -5.4, "optB86b-vdW": -6.8}}}, "the lowest form, in r²SCAN": {"form": "The guest is on a site of Ti, 0.07 Å from its centre. Empty site: Ti (5.2 Å from the guest).", "guest's nearest atoms' distances, Å": {"N": [2.21, 2.25, 2.25], "C": [2.24, 2.24, 2.3]}, "guest's Bader charge, e": 0.8, "guest's Bader volume, Å³": 5.8, "guest's moment, μB": 0.0, "relaxation volume, Å³": 1.6, "atoms around the guest (x y z from it, Å)": "N 0.00 0.02 -2.21; C -0.01 -2.24 0.03; C 0.00 2.24 0.04; N -2.25 0.01 0.04; N 2.25 0.01 0.04; C 0.00 0.01 2.30; Ti -2.11 0.03 -2.10; Ti 2.11 0.01 -2.11; Ti 0.00 2.15 -2.08; Ti 2.12 -2.12 0.02; Ti -2.12 2.13 0.02; Ti -0.01 -2.12 2.14; Ti 2.13 2.14 0.02; Ti -0.03 -2.19 -2.08; Ti -2.12 -2.16 -0.01; Ti -0.01 2.14 2.15; Ti -2.11 0.01 2.19; Ti 2.11 0.01 2.19"}, "the highest saddle, in r²SCAN": {"on a hop in which": "an atom of Ti moves 2.88 Å", "that atom's nearest atoms' distances, Å": {"C": [1.88, 2.12], "N": [1.88, 2.22], "Na": [2.38]}, "guest's nearest atoms' distances, Å": {"N": [2.14, 2.18, 2.29], "C": [2.18, 2.35, 2.39], "Ti": [2.38]}, "guest's Bader charge, e": 0.79, "guest's Bader volume, Å³": 5.7, "guest's moment, μB": 0.0, "relaxation volume, Å³": 7.5, "atoms around the guest (x y z from it, Å)": "N -0.11 -0.10 -2.13; N 2.17 -0.10 0.14; C -0.10 2.17 0.15; N -2.27 -0.10 0.27; C -0.20 -0.13 2.33; Ti -1.09 -1.71 1.24; C 0.08 -2.39 -0.06; Ti 2.02 -0.10 -2.02; Ti -0.11 2.07 -1.99; Ti 2.03 2.05 0.14; Ti -2.20 -0.15 -1.98; Ti 1.97 -0.18 2.27; Ti -0.12 -2.24 -2.01; Ti -2.22 2.04 0.14; Ti 2.05 -2.23 0.15; Ti -0.09 2.05 2.25; Ti -2.35 0.09 2.41"}, "path": {"about": "Energies here are r²SCAN's with the quicker settings, over form A, which is the lowest with the final ones. These hops can be repeated without end, and each round advances the guest by 2.15 Å along [0 0 1] on average.", "forms": {"A": {"energy, eV": 0.0, "form": "The guest is on a site of Ti, 0.07 Å from its centre. Empty site: Ti (5.2 Å from the guest)."}, "B": {"energy, eV": 0.0, "form": "The guest is on a site of Ti, 0.06 Å from its centre. Empty site: Ti (5.3 Å from the guest)."}, "C": {"energy, eV": 0.36, "form": "The guest is on a site of Ti, 0.09 Å from its centre. Empty site: Ti (2.9 Å from the guest)."}, "D": {"energy, eV": 0.35, "form": "The guest is on a site of Ti, 0.04 Å from its centre. Empty site: Ti (3.0 Å from the guest)."}}, "hops": [{"from": "B", "to": "C", "in which": "an atom of Ti moves 2.91 Å", "top, eV": 3.98}, {"from": "C", "to": "D", "in which": "an atom of Ti moves 2.88 Å", "top, eV": 4.1}, {"from": "D", "to": "D", "in which": "the guest moves 2.97 Å", "top, eV": 3.16}, {"from": "D", "to": "C", "in which": "an atom of Ti moves 2.88 Å", "top, eV": 4.1}, {"from": "C", "to": "C", "in which": "the guest moves 2.87 Å", "top, eV": 2.69}, {"from": "C", "to": "B", "in which": "an atom of Ti moves 2.91 Å", "top, eV": 3.98}]}, "run_times": ["r²SCAN relaxation of the perfect supercell, in our DFT code (128 atoms): 63 s on 16 vCPUs (AMD EPYC).", "r²SCAN single points at the full cutoff, on the fine mesh with a search for lower electronic states, and on the coarse mesh, in our DFT code, 2 runs (127 to 128 atoms): 909 to 1,407 s each on 16 vCPUs (AMD EPYC).", "single points in PBEsol, RPBE, optB86b-vdW, in our DFT code, 2 runs (127 to 128 atoms): 143 to 156 s each on 8 vCPUs (AMD EPYC).", "relaxations of a reference crystal or molecule in each functional, in our DFT code, 10 runs (2 to 8 atoms): 5 to 119 s each on 8 vCPUs (AMD EPYC).", "a search for forms and paths with the learned potential PET-OMat-S 1.0, which only proposes structures (127 atoms): 780 s on 8 vCPUs (Intel Xeon).", "a stretch of the search for the lowest path, which is many r²SCAN relaxations and elastic bands, in our DFT code (127 atoms): 291 s on one H100.", "r²SCAN single points at the full cutoff, on the fine mesh with a search for lower electronic states, and on the coarse mesh, in our DFT code, 8 runs (127 to 128 atoms): 38 to 46 s each on one H100.", "single points in PBEsol, RPBE, optB86b-vdW, in our DFT code, 2 runs (127 to 128 atoms): 12 to 42 s each on one H100.", "a search for single sites' forms with the learned potential PET-OMat-S 1.0, which only proposes structures, 2 runs (127 to 128 atoms): 47 to 212 s each on 4 vCPUs (Intel Xeon).", "r²SCAN relaxations of one site, in our DFT code, 2 runs (127 to 128 atoms): 84 to 420 s each on 8 vCPUs (AMD EPYC, AMD EPYC 9755)."]}